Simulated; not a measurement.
{"formula": "LaRhSbO", "space_group": "P4/nmm", "property": "electric field gradients and quadrupole couplings", "method": {"name": "r²SCAN", "program": "dft", "known_error": "In our tests on 74 crystals, 83 quadrupole couplings of various elements lay typically 10% from the measured ones, and within 25% four times in five, though small ones can be far off."}, "notes": ["The gradients are for atoms at rest. Vzz is the tensor's principal value of largest size. A coupling is the size of eQVzz/h, for the isotope's tabulated quadrupole moment Q (Stone, IAEA, INDC(NDS)-0833, 2021).", "Spin–orbit coupling is left out, which can move the gradients at and beside Sb. In our tests it moved some heavy elements' by next to nothing, and Bi's in Bi₂Se₃ by over half."], "caution": "Some of these results are doubtful; see the notes after them.", "structure": {"origin_choice": 2, "cell": {"a": 4.227, "c": 9.031}, "sites": [["La", "2c", 0.25, 0.25, 0.3726], ["Rh", "2a", 0.75, 0.25, 0], ["Sb", "2c", 0.25, 0.25, 0.835], ["O", "2b", 0.75, 0.25, 0.5]], "relaxed_in": "r²SCAN", "starting_structure": "a calculated one from the Alexandria database"}, "values": {"sites": {"La": {"Vzz_1e21_V_per_m2": 8.72, "asymmetry": 0.0, "isotope": "139La", "quadrupole_coupling_size_MHz": 43.4, "highest_NQR_line_MHz": 9.31}, "Rh": {"Vzz_1e21_V_per_m2": 2.42, "asymmetry": 0.0}, "Sb": {"Vzz_1e21_V_per_m2": -6.56, "asymmetry": 0.0, "Vzz_axis": "along c", "isotope": "121Sb", "quadrupole_coupling_size_MHz": 86.2, "highest_NQR_line_MHz": 25.9}, "O": {"Vzz_1e21_V_per_m2": 0.6, "asymmetry": 0.0, "isotope": "17O", "quadrupole_coupling_size_MHz": 0.374, "highest_NQR_line_MHz": 0.112}}}, "ground_state": {"method": "r²SCAN", "program": "dft", "energy_above_hull_meV_per_atom": 0, "magnetic_order": "none"}, "notes_on_the_results": {"notes": ["By Löwdin's projections, Sb's p orbital along the axis of Vzz holds 1.18 electrons, and the two across it 1.15 each on average. These counts move charge from anions to cations, so they compare only between sites with like neighbours, and to about 0.03 electron. In our tests an imbalance of under 0.2 electron followed the gradient poorly.", "At La, Rh and O, a coarser mesh of k-points may change the gradient by up to a quarter, or by 0.04 × 10²¹ V/m² where it is small."]}, "run_times": {"this_property": ["r²SCAN single point with electric field gradients (8 atoms, 2,352 k-points): 17 s on 16 vCPUs (AMD EPYC).", "r²SCAN single point with electric field gradients (8 atoms, 1,152 k-points): 29 s on 4 vCPUs (AMD EPYC).", "r²SCAN single point (8 atoms, 576 k-points): 23 s on 4 vCPUs (AMD EPYC).", "Together these used 8.0 vCPU-minutes."]}}